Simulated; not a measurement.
{"formula": "AgPdInO4", "space_group": "Imma", "property": "elastic stiffness", "method": {"name": "r²SCAN, from the stresses under strains of about 1% with the atoms relaxed, at 0 K", "program": "dft", "known_error": "In our tests of r²SCAN on semiconductors and insulators without moments, the bulk modulus was typically 6% from the measured one (167 crystals), and the shear modulus 4%, mostly too high (57). The strained cells have tetrahedra with Blöchl's correction."}, "notes": ["The constants are the independent ones, in Voigt's notation, with x along a and y in the plane of a and b.", "The first three moduli are a polycrystal's, as Hill's means of Reuss's and Voigt's bounds, and they give the sound speeds and the Debye temperature. The hydrostatic bulk modulus is a single crystal's, in the limit of zero pressure. The minimum conductivity is Cahill's estimate of what vibrations alone would carry in the same solid fully disordered, at high temperature, and isn't the crystal's.", "An elastically stable crystal can still have unstable vibrations.", "The remaining notes are on the crystal's structure and ground state.", "r²SCAN puts Cu's and Ag's filled d levels too high, so such a compound's gap is typically 0.8 to 1.5 eV too narrow, and can close."], "structure": {"cell": {"a": 6.193, "b": 6.57, "c": 9.075}, "sites": [["Ag", "4e", 0, 0.25, 0.6389], ["Pd", "4c", 0.25, 0.25, 0.25], ["In", "4a", 0, 0, 0], ["O", "8h", 0, 0.0499, 0.242], ["O", "8i", 0.2257, 0.25, 0.027]], "relaxed_in": "r²SCAN", "starting_structure": "a calculated one from the Alexandria database"}, "values": {"bulk_modulus_GPa": 136, "shear_modulus_GPa": 34.3, "young_modulus_GPa": 95.0, "poisson_ratio": 0.38, "elastically_stable": true, "elastic_constants_GPa": {"C11": 181, "C12": 101, "C13": 103, "C22": 221, "C23": 135, "C33": 161, "C44": 44.7, "C55": 39.6, "C66": 22.5}, "density_g_per_cm3": 7.07, "hydrostatic_bulk_modulus_GPa": 134, "bulk_modulus_bounds_GPa": [134, 138], "shear_modulus_bounds_GPa": [32.4, 36.3], "universal_anisotropy_index": 0.63, "bulk_over_shear_modulus": 3.96, "young_moduli_along_x_y_z_GPa": [113, 105, 65.1], "linear_compressibilities_along_x_y_z_per_TPa": [2.99, 1.1, 3.37], "longitudinal_sound_speed_km_per_s": 5.07, "transverse_sound_speed_km_per_s": 2.2, "mean_sound_speed_km_per_s": 2.49, "debye_temperature_K": 314, "minimum_lattice_thermal_conductivity_W_per_m_K": 0.94}, "ground_state": {"method": "r²SCAN", "program": "dft", "energy_above_hull_meV_per_atom": 74, "magnetic_order": "none"}, "run_times": {"this_property": ["r²SCAN relaxation in a fixed cell for the elastic constants, 7 runs (14 atoms, 11×11×11 k-mesh): from 20 s (2 steps) to 42 s (5 steps) on 16 vCPUs (AMD EPYC), summing to 4.1 min.", "r²SCAN single point for the elastic constants (14 atoms, 11×11×11 k-mesh): 17 s on 16 vCPUs (AMD EPYC).", "Together these used 71 vCPU-minutes."]}}